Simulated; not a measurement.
{"formula": "Nd2Te3", "space_group": "Pnma", "property": "effective masses", "method": {"name": "r²SCAN+rVV10 without spin–orbit coupling or phonons, as the bare bands' conductivity masses, averaged over each edge's carriers at 300 K", "program": "Our DFT code and BoltzTraP2 26.3.1", "known_error": "We have no test with 4f electrons in the core, and in our tests on two lead chalcogenides, of whose gaps spin–orbit coupling takes much, masses without it were about four times the measured ones or more."}, "notes": ["A carrier's mass is the harmonic mean over directions.", "The distance to the next band is the least at one k-point, among the states within 0.1 eV of the edge.", "Spin–orbit coupling on its heavy atoms can change the masses markedly.", "Real 4f levels, which are left out, can lie within the gap, and then take the place of a band edge.", "The remaining notes are on the crystal's structure and ground state.", "Nd is calculated as trivalent, with its 4f electrons held in the core, so their moment and levels are left out. Its PAW file is pslibrary's, regenerated with an added f projector that was set by agreement with VASP.", "Without spin–orbit coupling, a narrow gap in r²SCAN+rVV10 of a compound of Sb, Te, Hg or Tl can be too wide as well as too narrow."], "caution": "Some of these results are doubtful; see the notes after them.", "values": {"electron_mass_mₑ": 0.39, "electron_masses_by_direction_mₑ": {"along c": 0.37, "along b": 0.37, "along a": 0.42}, "electron_density_of_states_mass_mₑ": 0.38, "effective_density_of_conduction_states_at_300_K_per_cm3": 5.9e+18, "conduction_bottom_at": "Γ", "distance_to_the_next_conduction_band_eV": 0.63, "hole_mass_mₑ": 0.59, "hole_masses_by_direction_mₑ": {"along c": 0.38, "along a": 0.56, "along b": 1.6}, "hole_density_of_states_mass_mₑ": 0.72, "effective_density_of_valence_states_at_300_K_per_cm3": 1.5e+19, "valence_top_at": "Γ", "distance_to_the_next_valence_band_eV": 0.26}, "structure": {"cell": {"a": 12.294, "b": 4.411, "c": 11.982}, "sites": [["Nd", "4c", 0.0166, 0.25, 0.1874], ["Nd", "4c", 0.1961, 0.25, 0.4985], ["Te", "4c", 0.1193, 0.25, 0.9428], ["Te", "4c", 0.2748, 0.25, 0.1982], ["Te", "4c", 0.4569, 0.25, 0.8764]], "relaxed_in": "r²SCAN+rVV10", "starting_structure": "a measured one from the Crystallography Open Database"}, "ground_state": {"method": "r²SCAN+rVV10", "program": "our DFT code", "energy_above_hull_meV_per_atom": 0, "magnetic_order_without_4f_moments": "none"}, "notes_on_the_results": {"notes": ["Spin–orbit coupling, which is left out, may take much of so narrow a gap or invert it, which would make these masses false.", "The remaining notes are on the crystal's structure and ground state.", "Learned potentials relaxed some other structures of this formula and put them higher, and DFT didn't calculate them, so one may still be lower.", "A further run in VASP shows that spin–orbit coupling may open, close or invert a gap in the ground state."]}, "run_times": {"this_property": ["Our DFT code, r²SCAN+rVV10 single point with band energies, 6 runs (20 atoms, 40 k-points): from 22 s (bands at 24 k-points) to 64 s (bands at 320 k-points) on 16 vCPUs (AMD EPYC), summing to 4.8 min.", "BoltzTraP2, band interpolation and Boltzmann transport (20 atoms, 6 bands, 522 irreducible k-points): 11 s on 4 vCPUs (Intel Xeon).", "Together these used 77 vCPU-minutes."]}}